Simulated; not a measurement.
{"formula": "FeS2", "space_group": "C2/m", "property": "refractive index and optical absorption", "method": {"name": "r²SCAN by independent particles, moved to HSE06's gap, without excitons, local fields, phonons or spin–orbit coupling", "program": "dft"}, "notes": ["The onsets share the error of HSE06's gap. In our tests on eight compounds of Cr, Fe, Co or Ni without moments, HSE06's gap was always wider than the measured one, by 0.5 to 2.3 eV, about as much as it lay above plain r²SCAN's.", "Coordinates of k are in the reciprocal axes of the conventional cell."], "caution": "Some of these results are doubtful; see the notes after them.", "values": {"refractive_index_at_long_wavelengths": 3.44, "electronic_permittivity": 11.8, "refractive_index_at_589_nm": 3.87, "refractive_index_at_589_nm_by_polarisation": {"along b": 3.68, "at 39° from a": 3.93, "at 47° from c": 3.98}, "birefringence_at_long_wavelengths": 0.276, "birefringence_at_589_nm": 0.303, "abbe_number": null, "onset_of_direct_absorption_at_1_per_μm_eV": 2.64, "onset_above_band_gap_eV": 0.83, "onset_of_direct_absorption_at_10_per_μm_eV": 2.81, "direct_absorption_at_589_nm_per_μm": 0, "efficiency_of_an_ideal_solar_cell_0.5_μm_thick_by_direct_absorption_percent": 6.4}, "measured": ["Measured on FeS2 (Pa-3): electronic permittivity 21.32 (infrared reflectivity oscillator fit).", "Measured on FeS2 (Pa-3): electronic permittivity 19.8 (298 K).", "Measured on FeS2 (Pa-3): refractive index 3.07.", "Measured on FeS2 (pyrite type, Pa-3): refractive index 2.5 (at 496 nm)."], "structure": {"cell": {"a": 16.608, "b": 3.4, "c": 4.482, "beta": 97.85}, "sites": [["Fe", "2a", 0, 0, 0], ["Fe", "4i", 0.3386, 0, 0.4269], ["S", "4i", 0.1261, 0, 0.8588], ["S", "4i", 0.2003, 0, 0.2985], ["S", "4i", 0.461, 0, 0.6818]], "relaxed_in": "r²SCAN", "starting_structure": "a calculated one from the Alexandria database"}, "ground_state": {"method": "r²SCAN", "program": "dft", "energy_above_hull_meV_per_atom": 95, "magnetic_order": "none"}, "notes_on_the_results": {"notes": ["The shift to HSE06's gap, of 1.30 eV, is probably set by d or f levels. It would then be false for the other transitions, and this spectrum far from the real one.", "Every transition is moved up by 1.30 eV, which makes the least direct gap 2.49 eV, as in HSE06. The band gap in HSE06 is 1.82 eV, and without phonons nothing is absorbed between the two.", "The transition across r²SCAN's least direct gap, at the zone-boundary point k = (0, 0, 0.5), is forbidden or nearly so: its Kane energy 2|p|²/m is under 0.01 eV. The first transition at that point whose mean Kane energy is 1 eV or more lies 0.88 eV higher.", "Some polarisation reaches 1 per μm at 2.63 eV, and at 2.72 eV all of them do, a spread of 0.09 eV. The first polarisation lies at 19° from c and the last at 37° from a, 81° apart.", "Up to 9 eV, the mean ε₂, smoothed by 0.1 eV, has a peak of 18 at 3.9 eV.", "The mean index rises by 0.5292 from 656 to 486 nm, for an Abbe number of 5.4, which doesn't count, since the crystal absorbs at or near those wavelengths.", "Sunlight (AM1.5G) offers 19.2 mA/cm² above the band gap of 1.82 eV, of which a film 500 nm thick on a mirror, with no reflection at its front, absorbs 4.7 by direct transitions. With only the radiative loss of a perfect absorber with that gap, a film's efficiency would be 6.4%. With so indirect a gap a real film also absorbs with a phonon's help, as silicon does, and could be far more efficient. That is as uncertain as the absorption near the edge.", "The shift exceeds the gap that it corrects, so the strength of the absorption near the edge is uncertain.", "If this gap lies between the filled and the empty d levels of Fe, HSE06 may overstate it, since in pyrite it sets such levels over 1 eV farther apart than GW does (Zhang and Jiang, 2021, Front. Chem. 9, 747972). The onsets would then be too high, and the index too low.", "The remaining notes are on the crystal's structure and ground state.", "The crystal lies 95 meV per atom above another structure of this formula, a measured one (COD 9013067) in space group Pnnm.", "Another structure of this formula, a measured one (COD 7700358) in space group Pa-3, lies 84 meV per atom below the crystal.", "At its size, the gap in r²SCAN is typically 20 to 40% too narrow, by our tests, and can be under half the real one."], "on_the_method": {"known_error": "In our test on pyrite, in which so large a shift was set by d levels, this method put the edge of absorption over 1 eV too high."}}, "run_times": {"this_property": ["HSE06 single point with band energies (9 atoms, 120 k-points, bands at 3 k-points): 26 s on 16 vCPUs (Intel Xeon).", "r²SCAN single point with independent-particle optics (9 atoms, 160 k-points, 80-point k-mesh for the optics, 85 bands, k·p interpolation between the k-points): 42 s on 4 vCPUs (Intel Xeon).", "r²SCAN single point with independent-particle optics (9 atoms, 160 k-points, 1 k-point for the optics, 28 empty bands): 18 s on 4 vCPUs (Intel Xeon).", "Together these used 11 vCPU-minutes."]}}